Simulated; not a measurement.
{"formula": "Ca2Ni4InAs3", "space_group": "P-4m2", "property": "Bader charges", "method": {"name": "r²SCAN, with Bader's analysis of the density", "program": "our DFT code", "known_error": "In our tests on over 100 crystals, our DFT code's and VASP's mean charges of an element differed by 0.01 e in the median, and by about 0.3 e at most, in perchlorates, where our DFT code's match a calculation with all the electrons."}, "notes": ["Sites are numbered by element in the order of the structure's list, and are given only where an element's atoms differ by 0.05 e or more.", "A Bader charge is not an oxidation state: in a salt it's usually smaller, and in an alloy it also counts how the atoms share the space.", "Our own script averages the atoms' charges, and gives any maximum of the density on a bond between two like atoms of a non-metal or metalloid to those atoms.", "Electrons between the atoms, as in an electride, count as an atom's unless the density has a maximum there."], "structure": {"cell": {"a": 4.1, "c": 9.999}, "sites": [["Ca", "2g", 0, 0.5, 0.2359], ["Ni", "1a", 0, 0, 0], ["Ni", "1b", 0.5, 0.5, 0], ["Ni", "2g", 0, 0.5, 0.6439], ["In", "1c", 0.5, 0.5, 0.5], ["As", "1d", 0, 0, 0.5], ["As", "2g", 0, 0.5, 0.8753]], "relaxed_in": "r²SCAN", "starting_structure": "a calculated one from the Alexandria database"}, "values": {"mean_charges_e": {"Ca": 1.4, "Ni": -0.22, "In": 0.28, "As": -0.73}, "charges_of_unlike_sites_e": {"Ni1": -0.05, "Ni2": -0.05, "Ni3": -0.39, "As1": -0.69, "As2": -0.75}, "mean_basin_volumes_Å3": {"Ca": 13.2, "Ni": 14.7, "In": 19.1, "As": 21.2}}, "ground_state": {"method": "r²SCAN", "program": "our DFT code", "energy_above_hull_meV_per_atom": 71, "magnetic_order": "none"}, "run_times": {"this_property": ["Our DFT code, r²SCAN single point with Bader charges (10 atoms, 576 k-points): 83 s on 4 vCPUs (Intel Xeon)."]}}